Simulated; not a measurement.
{"material": "Eu on AlGaSb₂(110)", "family": "semiconductors under one contact", "design": {"semiconductor": "AlGaSb2", "face": "(110)", "contact": "Eu"}, "name": "Eu on AlGaSb₂(110)", "semiconductor": "AlGaSb2", "semiconductor_face": "(110)", "contact": "Eu", "contact_structure": "bcc", "contact_space_group": "Im-3m", "spin": "collinear, started from parallel moments", "terminating_element": null, "segregated_element": null, "method": "Periodic cells of alternating semiconductor and contact, each with two interfaces and its own orientation of the contact, which takes the strain. The learned potential PET-MAD chose each cell's endings and arrangement. Our DFT code then relaxed all but the semiconductor's middle in r²SCAN (PAW, 480 eV). A barrier joins r²SCAN's Fermi level to the bulk's HSE06 band edges through the electrostatic potential in that middle, with spin–orbit coupling in the valence edge. It and the interface energy are means of the cell's two interfaces. The interface energy is against the bulk semiconductor and the strained contact, whose strain energy is r²SCAN's, at the chemical potentials given, which are in the middle of any range that is left free, and against the pure element for any added atoms. What any stress in that crystal adds to their difference is taken out. The comparison with measurements doesn't test that strain energy. The interface energy with no reservoir has each cell at the potentials that favour it least, of those that the two crystals allow with the difference between the two mixed elements held as given. A relaxation has settled once its forces are under 0.12 eV/Å and the next step promises under 0.03 eV, or once they are under 0.35 eV/Å and two steps have gained under 0.03 eV.", "check_against_measurements": {"summary": "The calculated electron barriers were compared with 84 published values, for cleanly laid metals and a few silicides on 16 semiconductors, and their difference between two semiconductors under one contact was 0.42 eV off (root mean square), or 0.38 eV without two partly finished cases. Diamond, SiC, GaN and ZnO were then set aside, as their barriers had been 0.6 to 1.2 eV off in separate checks of changing the contact, and on the other eleven it was 0.30 eV off, against 0.58 eV for predicting none, with barriers that were 0.16 eV too low on average, and nearly 0.4 eV on ZnS, ZnTe and CdTe. The difference between two contacts on one III–V crystal was worse than predicting none, and so was that between two nitrides or other such compounds on Si or Ge. On Ge, counting a later comparison, six of the seven contacts that were calculated under 0.35 eV measure 0.49 to 0.60. The ordered alloys, InAs, GaSb, AlSb, AlP, BP, BAs, BeTe, CdSe, the polar faces of CdS, compound contacts on any of these but Si and Ge, hole barriers, interface energies and the effect of changing the face are unchecked.", "properties": {"electron barrier": {"bar": "missed, with an error in a change of 0.42 eV, against a bar of 0.40 and 1.50 for predicting no change, once two partly finished cases are counted", "least_change_taken_as_resolved": "0.45 eV"}}, "failed": {"a barrier's change between two contacts on one III–V crystal": "an error in a change of 0.22 eV, against a bar of 0.40 and 0.17 for predicting no change", "a barrier's change between two nitrides or other such compounds on Si or Ge": "an error in a change of 0.36 eV, against a bar of 0.40 and 0.26 for predicting no change"}}, "notes": ["every interface is clean and at 0 K; the search lets the outer 3 to 4 Å of each crystal mix, which for a reactive metal can take up most or all of the contact, as that may be only 11 Å thick", "the search is short and can miss the lowest arrangement, and the barriers have no image lowering or band bending", "the k-mesh is shifted to leave out the zone's centre, so states at a band's very edge aren't sampled; a negative barrier means that the Fermi level lies in the band, and its size is rough", "VASP supplied the band edges' small steps from the k-mesh to the true extrema, and the spin–orbit shift", "the learned potential was given Sr in place of Eu", "the two mixed elements' chemical potentials differ as the energies of formation of AlSb and GaSb do, or as nearly as the contact allows", "AlGaSb₂ is an ordered crystal, which stands for the alloy with equal parts", "a parent compound's calculated gap is 0.2 to 0.4 eV too narrow, so this crystal's is probably narrower than the real alloy's"], "caution": "Some of these results are doubtful; see the notes after them.", "electron_barrier_eV": 0.26, "hole_barrier_eV": 0.59, "hse06_band_gap_eV": 0.85, "interface_energy_J_per_m2": -2.49, "interface_energy_with_no_reservoir_J_per_m2": -2.41, "values_are": "means over the cells", "cells_without_a_result": 0, "barrier_standard_error_eV": 0.13, "barrier_standard_error_is": "from the difference between a cell's two interfaces", "chemical_potentials_against_the_elements_eV": {"Al": -0.3, "Ga": -0.23, "Sb": -0.23, "Eu": 0.0}, "cells": [{"contact_face": "(100)", "contact_strains_percent": [3.9, -2.2], "area_angstrom2": 80.4, "formula": "Al18Eu24Ga19Sb42", "electron_barrier_eV": 0.24, "hole_barrier_eV": 0.61, "interface_energy_J_per_m2": -2.69, "rough_electron_barriers_at_the_semiconductors_upper_and_lower_faces_from_the_field_in_its_middle_eV": [-0.07, 0.55], "k_mesh": [4, 2, 1], "largest_force_eV_per_angstrom": 0.111, "relaxation_settled": true, "thickest_mixed_layer_angstrom": 7.5, "contact_atoms": 24, "contact_atoms_over_3.6_angstrom_from_the_semiconductors": 0, "structure_from_the_learned_potential": {"lattice_angstrom": [[0.0, 6.152, 0.0], [-13.075, 0.0, 0.0], [3.186, 2.863, 41.24]], "species": ["Sb", "Sb", "Sb", "Eu", "Eu", "Eu", "Eu", "Ga", "Sb", "Eu", "Ga", "Sb", "Eu", "Eu", "Eu", "Al", "Al", "Sb", "Sb", "Sb", "Al", "Sb", "Ga", "Sb", "Ga", "Sb", "Ga", "Sb", "Al", "Sb", "Al", "Sb", "Al", "Ga", "Sb", "Ga", "Sb", "Ga", "Sb", "Sb", "Al", "Sb", "Al", "Sb", "Al", "Ga", "Sb", "Ga", "Sb", "Ga", "Sb", "Sb", "Al", "Sb", "Al", "Sb", "Al", "Ga", "Sb", "Ga", "Sb", "Ga", "Sb", "Al", "Sb", "Al", "Sb", "Al", "Sb", "Sb", "Sb", "Ga", "Ga", "Ga", "Sb", "Eu", "Al", "Sb", "Sb", "Al", "Al", "Sb", "Eu", "Eu", "Ga", "Eu", "Eu", "Eu", "Eu", "Eu", "Sb", "Sb", "Sb", "Sb", "Ga", "Eu", "Eu", "Eu", "Eu", "Eu", "Eu", "Eu", "Eu"], "cartesian_positions_angstrom": [[-8.011, 4.432, -18.546], [-11.709, 1.58, -18.141], [-2.894, 5.189, -16.167], [-10.042, 3.576, -15.883], [-6.436, 5.039, -15.348], [-3.85, 2.042, -14.881], [0.149, 0.556, -15.13], [-7.16, 1.982, -14.675], [-9.594, 0.365, -14.212], [-2.569, 4.886, -12.599], [-5.936, 3.29, -12.693], [-1.461, 1.82, -12.511], [-9.063, 3.429, -12.463], [-6.482, 0.274, -11.582], [-11.493, 0.554, -11.285], [-6.552, 3.266, -10.056], [-2.136, 2.801, -9.952], [-0.132, 4.535, -9.79], [-4.25, 4.608, -9.827], [-8.757, 4.914, -9.681], [-10.857, 3.236, -9.745], [-6.49, 1.63, -7.766], [-0.03, 6.088, -7.645], [-2.185, 1.492, -7.634], [-4.351, 6.118, -7.638], [-10.932, 1.544, -7.626], [-8.679, 0.163, -7.481], [-8.716, 4.62, -5.448], [-10.896, 3.076, -5.448], [-4.358, 4.62, -5.448], [-6.537, 3.076, -5.448], [0.0, 4.62, -5.448], [-2.179, 3.076, -5.448], [-8.716, 0.0, -3.269], [-10.896, 1.532, -3.269], [-4.358, 0.0, -3.269], [-6.537, 1.532, -3.269], [0.0, 0.0, -3.269], [-2.179, 1.532, -3.269], [-8.716, 4.62, -1.09], [-10.896, 3.076, -1.09], [-4.358, 4.62, -1.09], [-6.537, 3.076, -1.09], [0.0, 4.62, -1.09], [-2.179, 3.076, -1.09], [-8.716, 0.0, 1.09], [-10.896, 1.532, 1.09], [-4.358, 0.0, 1.09], [-6.537, 1.532, 1.09], [0.0, 0.0, 1.09], [-2.179, 1.532, 1.09], [-8.716, 4.62, 3.269], [-10.896, 3.076, 3.269], [-4.358, 4.62, 3.269], [-6.537, 3.076, 3.269], [0.0, 4.62, 3.269], [-2.179, 3.076, 3.269], [-8.716, 0.0, 5.448], [-10.896, 1.532, 5.448], [-4.358, 0.0, 5.448], [-6.537, 1.532, 5.448], [0.0, 0.0, 5.448], [-2.179, 1.532, 5.448], [-2.246, 3.236, 7.434], [-0.015, 4.628, 7.579], [-10.9, 3.015, 7.597], [-8.68, 4.552, 7.703], [-6.498, 3.019, 7.718], [-4.415, 4.742, 7.752], [-2.236, 1.926, 9.687], [-10.969, 1.238, 9.737], [-0.417, 0.017, 9.798], [-4.339, 0.265, 9.938], [-8.594, 6.05, 9.956], [-6.601, 1.673, 10.122], [-11.249, 4.273, 10.675], [-1.455, 4.137, 11.094], [-3.378, 5.556, 12.409], [-8.748, 4.749, 12.472], [-10.963, 1.178, 12.489], [-6.581, 3.057, 12.596], [-0.006, 2.884, 13.017], [-3.321, 2.549, 13.37], [-6.269, 0.066, 13.471], [-8.881, 2.147, 13.468], [-0.413, 5.916, 13.68], [-9.849, 5.851, 15.624], [-6.643, 2.856, 16.025], [-3.355, 5.736, 16.16], [-13.048, 2.743, 16.209], [-3.326, 2.68, 16.881], [-6.622, 5.899, 16.965], [-9.817, 2.777, 16.996], [-0.073, 5.809, 16.954], [-8.201, 1.321, 18.708], [-8.298, 4.388, 19.475], [-4.976, 1.358, 19.397], [-1.627, 4.202, 19.4], [-11.465, 0.999, 19.348], [-11.764, 4.064, 22.623], [-8.163, 1.358, 21.973], [-5.035, 4.191, 23.408], [-1.508, 1.115, 22.394]]}, "structure_relaxed_in_r2scan": {"lattice_angstrom": [[0.0, 6.152, 0.0], [-13.075, 0.0, 0.0], [3.23, 2.94, 40.378]], "species": ["Sb", "Sb", "Sb", "Eu", "Eu", "Eu", "Eu", "Ga", "Sb", "Eu", "Ga", "Sb", "Eu", "Eu", "Eu", "Al", "Al", "Sb", "Sb", "Sb", "Al", "Sb", "Ga", "Sb", "Ga", "Sb", "Ga", "Sb", "Al", "Sb", "Al", "Sb", "Al", "Ga", "Sb", "Ga", "Sb", "Ga", "Sb", "Sb", "Al", "Sb", "Al", "Sb", "Al", "Ga", "Sb", "Ga", "Sb", "Ga", "Sb", "Sb", "Al", "Sb", "Al", "Sb", "Al", "Ga", "Sb", "Ga", "Sb", "Ga", "Sb", "Al", "Sb", "Al", "Sb", "Al", "Sb", "Sb", "Sb", "Ga", "Ga", "Ga", "Sb", "Eu", "Al", "Sb", "Sb", "Al", "Al", "Sb", "Eu", "Eu", "Ga", "Eu", "Eu", "Eu", "Eu", "Eu", "Sb", "Sb", "Sb", "Sb", "Ga", "Eu", "Eu", "Eu", "Eu", "Eu", "Eu", "Eu", "Eu"], "cartesian_positions_angstrom": [[-7.983, 4.346, -18.166], [-11.728, 1.596, -17.849], [-2.876, 5.15, -15.949], [-10.004, 3.551, -15.625], [-6.369, 4.942, -15.184], [-3.786, 2.027, -14.794], [0.211, 0.448, -14.984], [-7.007, 1.888, -14.562], [-9.411, 0.318, -14.117], [-2.534, 4.868, -12.518], [-5.894, 3.22, -12.618], [-1.449, 1.778, -12.422], [-8.964, 3.316, -12.418], [-6.494, 0.199, -11.516], [-11.331, 0.378, -11.356], [-6.58, 3.236, -9.994], [-2.11, 2.824, -9.926], [-0.127, 4.575, -9.797], [-4.273, 4.607, -9.827], [-8.797, 4.864, -9.695], [-10.916, 3.133, -9.904], [-6.502, 1.599, -7.744], [-0.029, 6.106, -7.645], [-2.188, 1.498, -7.625], [-4.338, 6.115, -7.638], [-10.95, 1.583, -7.65], [-8.723, 0.15, -7.506], [-8.716, 4.62, -5.448], [-10.896, 3.076, -5.448], [-4.358, 4.62, -5.448], [-6.537, 3.076, -5.448], [0.0, 4.62, -5.448], [-2.179, 3.076, -5.448], [-8.716, 0.0, -3.269], [-10.896, 1.532, -3.269], [-4.358, 0.0, -3.269], [-6.537, 1.532, -3.269], [0.0, 0.0, -3.269], [-2.179, 1.532, -3.269], [-8.716, 4.62, -1.09], [-10.896, 3.076, -1.09], [-4.358, 4.62, -1.09], [-6.537, 3.076, -1.09], [0.0, 4.62, -1.09], [-2.179, 3.076, -1.09], [-8.716, 0.0, 1.09], [-10.896, 1.532, 1.09], [-4.358, 0.0, 1.09], [-6.537, 1.532, 1.09], [0.0, 0.0, 1.09], [-2.179, 1.532, 1.09], [-8.716, 4.62, 3.269], [-10.896, 3.076, 3.269], [-4.358, 4.62, 3.269], [-6.537, 3.076, 3.269], [0.0, 4.62, 3.269], [-2.179, 3.076, 3.269], [-8.716, 0.0, 5.448], [-10.896, 1.532, 5.448], [-4.358, 0.0, 5.448], [-6.537, 1.532, 5.448], [0.0, 0.0, 5.448], [-2.179, 1.532, 5.448], [-2.224, 3.197, 7.492], [-0.004, 4.635, 7.595], [-10.908, 2.996, 7.658], [-8.703, 4.554, 7.686], [-6.505, 3.029, 7.719], [-4.398, 4.733, 7.734], [-2.224, 1.897, 9.76], [-11.008, 1.261, 9.832], [-0.374, -0.015, 9.839], [-4.328, 0.216, 9.963], [-8.622, 6.042, 9.927], [-6.602, 1.638, 10.099], [-11.216, 4.3, 10.871], [-1.424, 4.103, 11.166], [-3.38, 5.508, 12.393], [-8.62, 4.757, 12.442], [-10.952, 1.19, 12.572], [-6.498, 3.053, 12.514], [0.01, 2.882, 13.116], [-3.289, 2.509, 13.386], [-6.184, 0.086, 13.482], [-8.837, 2.161, 13.544], [-0.444, 5.92, 13.651], [-9.86, 5.794, 15.365], [-6.53, 2.819, 15.832], [-3.338, 5.883, 16.154], [-13.108, 2.759, 16.276], [-3.306, 2.819, 16.691], [-6.678, 5.854, 16.684], [-9.774, 2.706, 16.467], [0.007, 5.821, 16.82], [-8.223, 1.32, 18.365], [-8.547, 4.352, 19.08], [-5.011, 1.291, 19.038], [-1.69, 4.389, 19.22], [-11.354, 1.134, 19.106], [-11.724, 4.12, 22.003], [-8.158, 1.433, 21.489], [-5.114, 4.165, 22.989], [-1.45, 1.166, 21.816]]}}, {"contact_face": "(110)", "contact_strains_percent": [-2.0, -2.2], "area_angstrom2": 53.6, "formula": "Al12Eu22Ga13Sb26", "electron_barrier_eV": 0.38, "hole_barrier_eV": 0.47, "interface_energy_J_per_m2": -2.46, "rough_electron_barriers_at_the_semiconductors_upper_and_lower_faces_from_the_field_in_its_middle_eV": [0.55, 0.21], "k_mesh": [4, 4, 1], "largest_force_eV_per_angstrom": 0.072, "relaxation_settled": true, "thickest_mixed_layer_angstrom": 6.2, "contact_atoms": 22, "contact_atoms_over_3.6_angstrom_from_the_semiconductors": 4, "structure_from_the_learned_potential": {"lattice_angstrom": [[4.358, 6.152, 0.0], [-4.358, 6.152, 0.0], [-0.866, -4.004, 44.99]], "species": ["Ga", "Ga", "Sb", "Sb", "Eu", "Eu", "Eu", "Eu", "Sb", "Sb", "Al", "Al", "Ga", "Ga", "Sb", "Sb", "Sb", "Al", "Sb", "Al", "Ga", "Sb", "Ga", "Sb", "Sb", "Al", "Sb", "Al", "Ga", "Sb", "Ga", "Sb", "Sb", "Al", "Sb", "Al", "Ga", "Sb", "Ga", "Sb", "Sb", "Al", "Al", "Sb", "Ga", "Sb", "Ga", "Sb", "Sb", "Eu", "Eu", "Al", "Al", "Ga", "Sb", "Sb", "Eu", "Eu", "Eu", "Eu", "Sb", "Eu", "Eu", "Eu", "Eu", "Eu", "Eu", "Eu", "Eu", "Eu", "Eu", "Eu", "Eu"], "cartesian_positions_angstrom": [[0.002, 12.094, -14.849], [0.002, 5.944, -14.848], [-2.174, 7.633, -14.143], [2.182, 7.631, -14.142], [2.183, 4.541, -12.734], [-2.178, 4.542, -12.734], [0.002, 1.444, -11.525], [0.002, 7.597, -11.525], [-0.001, 10.888, -9.948], [-0.001, 4.736, -9.949], [2.18, 3.112, -9.822], [2.181, 9.264, -9.822], [0.008, 6.154, -7.634], [0.008, 12.306, -7.634], [-2.171, 7.708, -7.635], [2.188, 7.708, -7.635], [0.0, 10.772, -5.448], [2.179, 3.076, -5.448], [0.0, 4.62, -5.448], [-2.179, 3.076, -5.448], [4.358, 6.152, -3.269], [-2.179, 7.684, -3.269], [0.0, 6.152, -3.269], [2.179, 7.684, -3.269], [0.0, 10.772, -1.09], [2.179, 3.076, -1.09], [0.0, 4.62, -1.09], [-2.179, 3.076, -1.09], [4.358, 6.152, 1.09], [-2.179, 7.684, 1.09], [0.0, 6.152, 1.09], [2.179, 7.684, 1.09], [0.0, 10.772, 3.269], [2.179, 3.076, 3.269], [0.0, 4.62, 3.269], [-2.179, 3.076, 3.269], [4.358, 6.152, 5.448], [-2.179, 7.684, 5.448], [0.0, 6.152, 5.448], [2.179, 7.684, 5.448], [0.046, 10.713, 7.569], [2.148, 3.117, 7.616], [2.205, 9.15, 7.656], [-0.053, 4.645, 7.667], [-4.165, 6.235, 9.6], [2.194, 7.612, 9.847], [-0.116, 6.164, 9.88], [-2.186, 8.01, 9.962], [-3.303, 4.75, 11.844], [2.256, 5.117, 11.968], [-0.483, 2.713, 12.312], [-0.866, 6.059, 12.329], [-0.069, 8.451, 13.102], [0.115, 5.278, 14.669], [2.019, 7.381, 14.73], [2.023, 3.016, 14.748], [-3.325, 5.731, 14.898], [-0.755, 3.134, 16.906], [-0.594, 7.535, 16.988], [2.443, 5.229, 17.358], [-3.097, 5.237, 18.262], [1.375, 8.58, 20.261], [-0.605, 5.259, 20.801], [3.457, 5.228, 21.184], [1.343, 1.915, 20.189], [-0.829, 8.232, 23.734], [-3.027, 5.227, 24.831], [1.413, 5.238, 24.948], [-0.813, 2.243, 23.738], [1.312, 2.157, 27.591], [3.492, 5.191, 28.868], [-0.856, 5.19, 28.858], [1.311, 8.346, 27.59]]}, "structure_relaxed_in_r2scan": {"lattice_angstrom": [[4.358, 6.152, 0.0], [-4.358, 6.152, 0.0], [-0.818, -3.908, 43.79]], "species": ["Ga", "Ga", "Sb", "Sb", "Eu", "Eu", "Eu", "Eu", "Sb", "Sb", "Al", "Al", "Ga", "Ga", "Sb", "Sb", "Sb", "Al", "Sb", "Al", "Ga", "Sb", "Ga", "Sb", "Sb", "Al", "Sb", "Al", "Ga", "Sb", "Ga", "Sb", "Sb", "Al", "Sb", "Al", "Ga", "Sb", "Ga", "Sb", "Sb", "Al", "Al", "Sb", "Ga", "Sb", "Ga", "Sb", "Sb", "Eu", "Eu", "Al", "Al", "Ga", "Sb", "Sb", "Eu", "Eu", "Eu", "Eu", "Sb", "Eu", "Eu", "Eu", "Eu", "Eu", "Eu", "Eu", "Eu", "Eu", "Eu", "Eu", "Eu"], "cartesian_positions_angstrom": [[0.003, 12.011, -14.618], [0.001, 5.868, -14.624], [-2.174, 7.603, -13.967], [2.179, 7.598, -13.965], [2.179, 4.478, -12.665], [-2.175, 4.477, -12.666], [0.002, 1.418, -11.482], [0.002, 7.572, -11.48], [0.002, 10.857, -9.936], [0.002, 4.706, -9.935], [2.18, 3.072, -9.822], [2.181, 9.224, -9.821], [0.0, 6.138, -7.64], [0.001, 12.289, -7.64], [-2.179, 7.691, -7.621], [2.18, 7.691, -7.621], [0.0, 10.772, -5.448], [2.179, 3.076, -5.448], [0.0, 4.62, -5.448], [-2.179, 3.076, -5.448], [4.358, 6.152, -3.269], [-2.179, 7.684, -3.269], [0.0, 6.152, -3.269], [2.179, 7.684, -3.269], [0.0, 10.772, -1.09], [2.179, 3.076, -1.09], [0.0, 4.62, -1.09], [-2.179, 3.076, -1.09], [4.358, 6.152, 1.09], [-2.179, 7.684, 1.09], [0.0, 6.152, 1.09], [2.179, 7.684, 1.09], [0.0, 10.772, 3.269], [2.179, 3.076, 3.269], [0.0, 4.62, 3.269], [-2.179, 3.076, 3.269], [4.358, 6.152, 5.448], [-2.179, 7.684, 5.448], [0.0, 6.152, 5.448], [2.179, 7.684, 5.448], [0.055, 10.715, 7.595], [2.152, 3.107, 7.648], [2.228, 9.141, 7.686], [-0.039, 4.67, 7.68], [-4.183, 6.204, 9.681], [2.216, 7.618, 9.926], [-0.103, 6.174, 9.943], [-2.219, 8.012, 10.008], [-3.36, 4.788, 11.994], [2.221, 5.149, 12.108], [-0.55, 2.752, 12.422], [-0.861, 6.028, 12.409], [-0.118, 8.461, 13.227], [0.117, 5.244, 14.778], [2.028, 7.368, 14.774], [1.987, 3.006, 14.846], [-3.324, 5.91, 14.999], [-0.809, 3.152, 17.033], [-0.552, 7.527, 17.039], [2.379, 5.233, 17.383], [-3.145, 5.251, 18.263], [1.368, 8.505, 20.115], [-0.696, 5.257, 20.617], [3.542, 5.24, 21.067], [1.33, 1.992, 20.017], [-0.83, 8.254, 23.488], [-3.07, 5.21, 24.312], [1.476, 5.246, 24.378], [-0.776, 2.207, 23.476], [1.364, 2.148, 26.813], [3.538, 5.216, 27.899], [-0.808, 5.216, 27.864], [1.362, 8.325, 26.813]]}}, {"contact_face": "(110)", "contact_strains_percent": [-2.0, -2.2], "area_angstrom2": 80.4, "formula": "Al18Eu32Ga19Sb40", "electron_barrier_eV": 0.16, "hole_barrier_eV": 0.69, "interface_energy_J_per_m2": -2.31, "rough_electron_barriers_at_the_semiconductors_upper_and_lower_faces_from_the_field_in_its_middle_eV": [0.29, 0.03], "depth_of_the_deepest_atom_whose_bonding_differs_from_the_bulks_angstrom": 4.4, "k_mesh": [4, 4, 1], "largest_force_eV_per_angstrom": 0.082, "relaxation_settled": true, "thickest_mixed_layer_angstrom": 6.3, "contact_atoms": 32, "contact_atoms_over_3.6_angstrom_from_the_semiconductors": 6, "structure_from_the_learned_potential": {"lattice_angstrom": [[4.358, 6.152, 0.0], [-8.716, 6.152, 0.0], [-0.257, 1.727, 45.325]], "species": ["Ga", "Ga", "Sb", "Sb", "Eu", "Eu", "Eu", "Eu", "Eu", "Eu", "Sb", "Sb", "Ga", "Eu", "Eu", "Al", "Sb", "Sb", "Al", "Al", "Sb", "Sb", "Ga", "Ga", "Ga", "Sb", "Sb", "Al", "Sb", "Al", "Sb", "Al", "Ga", "Sb", "Ga", "Sb", "Ga", "Sb", "Sb", "Al", "Sb", "Al", "Sb", "Al", "Ga", "Sb", "Ga", "Sb", "Ga", "Sb", "Sb", "Al", "Sb", "Al", "Sb", "Al", "Ga", "Sb", "Ga", "Sb", "Ga", "Sb", "Al", "Sb", "Sb", "Al", "Sb", "Al", "Sb", "Ga", "Ga", "Sb", "Ga", "Sb", "Eu", "Ga", "Eu", "Al", "Al", "Sb", "Sb", "Sb", "Sb", "Eu", "Eu", "Eu", "Eu", "Al", "Sb", "Sb", "Sb", "Eu", "Eu", "Eu", "Eu", "Eu", "Eu", "Eu", "Eu", "Eu", "Eu", "Eu", "Eu", "Eu", "Eu", "Eu", "Eu", "Eu", "Eu"], "cartesian_positions_angstrom": [[-1.92, 2.573, -16.202], [-6.101, 5.091, -16.102], [-4.095, 9.545, -15.888], [-0.88, 5.455, -15.881], [1.347, 2.043, -15.549], [-0.39, 8.644, -14.651], [2.393, 5.821, -14.713], [-3.983, 6.532, -14.396], [-2.95, 10.944, -12.996], [-1.089, 3.685, -12.886], [-6.669, 8.254, -12.38], [-4.291, 4.254, -11.869], [-0.495, 0.756, -11.675], [0.797, 7.601, -10.532], [-4.136, 7.257, -10.372], [2.176, 3.468, -10.031], [-4.134, 10.948, -9.909], [-0.204, 4.719, -9.834], [-0.401, 2.086, -9.497], [-5.741, 4.126, -9.46], [-2.076, 7.95, -7.897], [-6.578, 7.85, -7.8], [-4.634, 5.834, -7.768], [-0.101, 6.163, -7.57], [-4.325, 12.258, -7.573], [2.179, 7.651, -7.561], [-4.358, 4.62, -5.448], [-2.179, 9.228, -5.448], [-4.358, 10.772, -5.448], [2.179, 3.076, -5.448], [0.0, 4.62, -5.448], [-2.179, 3.076, -5.448], [-4.358, 6.152, -3.269], [-2.179, 7.684, -3.269], [4.358, 6.152, -3.269], [-6.537, 7.684, -3.269], [0.0, 6.152, -3.269], [2.179, 7.684, -3.269], [-4.358, 4.62, -1.09], [-2.179, 9.228, -1.09], [-4.358, 10.772, -1.09], [2.179, 3.076, -1.09], [0.0, 4.62, -1.09], [-2.179, 3.076, -1.09], [-4.358, 6.152, 1.09], [-2.179, 7.684, 1.09], [4.358, 6.152, 1.09], [-6.537, 7.684, 1.09], [0.0, 6.152, 1.09], [2.179, 7.684, 1.09], [-4.358, 4.62, 3.269], [-2.179, 9.228, 3.269], [-4.358, 10.772, 3.269], [2.179, 3.076, 3.269], [0.0, 4.62, 3.269], [-2.179, 3.076, 3.269], [-4.358, 6.152, 5.448], [-2.179, 7.684, 5.448], [4.358, 6.152, 5.448], [-6.537, 7.684, 5.448], [0.0, 6.152, 5.448], [2.179, 7.684, 5.448], [-2.165, 3.316, 7.355], [-4.416, 4.666, 7.622], [0.125, 4.632, 7.626], [-2.168, 9.177, 7.708], [-4.408, 10.704, 7.731], [-6.54, 9.046, 7.754], [-2.169, 1.998, 9.561], [0.265, 6.311, 9.722], [-0.251, 0.217, 9.761], [-2.142, 7.516, 9.907], [-4.381, 5.85, 10.018], [-6.622, 7.582, 10.071], [-4.476, 9.626, 11.387], [2.072, 5.954, 11.584], [-0.468, 3.821, 11.71], [-4.153, 4.478, 12.16], [-1.402, 8.03, 12.512], [1.274, 8.11, 13.183], [-2.101, 10.417, 13.546], [-2.432, 5.856, 13.664], [2.244, 3.646, 14.265], [0.251, 0.683, 14.291], [0.158, 5.82, 15.508], [-3.81, 8.221, 15.486], [-4.053, 3.921, 15.881], [-7.069, 8.935, 16.864], [-6.371, 6.2, 17.246], [-1.077, 2.518, 17.163], [-1.351, 7.751, 17.774], [1.223, 1.83, 19.967], [3.484, 5.394, 17.951], [-0.487, 5.041, 19.482], [-3.941, 6.786, 19.476], [-3.089, 2.282, 19.706], [-2.188, 10.164, 19.944], [0.044, 3.191, 23.434], [2.502, 6.065, 22.633], [-1.025, 7.664, 23.29], [-4.739, 8.518, 23.109], [-3.311, 4.661, 22.993], [-6.887, 5.48, 23.684], [-0.553, 5.48, 26.575], [-2.999, 2.547, 26.57], [-2.107, 9.84, 27.312], [2.982, 4.073, 26.418], [-4.025, 6.505, 27.074], [0.424, 1.19, 26.874]]}, "structure_relaxed_in_r2scan": {"lattice_angstrom": [[4.358, 6.152, 0.0], [-8.716, 6.152, 0.0], [-0.2, 1.794, 43.742]], "species": ["Ga", "Ga", "Sb", "Sb", "Eu", "Eu", "Eu", "Eu", "Eu", "Eu", "Sb", "Sb", "Ga", "Eu", "Eu", "Al", "Sb", "Sb", "Al", "Al", "Sb", "Sb", "Ga", "Ga", "Ga", "Sb", "Sb", "Al", "Sb", "Al", "Sb", "Al", "Ga", "Sb", "Ga", "Sb", "Ga", "Sb", "Sb", "Al", "Sb", "Al", "Sb", "Al", "Ga", "Sb", "Ga", "Sb", "Ga", "Sb", "Sb", "Al", "Sb", "Al", "Sb", "Al", "Ga", "Sb", "Ga", "Sb", "Ga", "Sb", "Al", "Sb", "Sb", "Al", "Sb", "Al", "Sb", "Ga", "Ga", "Sb", "Ga", "Sb", "Eu", "Ga", "Eu", "Al", "Al", "Sb", "Sb", "Sb", "Sb", "Eu", "Eu", "Eu", "Eu", "Al", "Sb", "Sb", "Sb", "Eu", "Eu", "Eu", "Eu", "Eu", "Eu", "Eu", "Eu", "Eu", "Eu", "Eu", "Eu", "Eu", "Eu", "Eu", "Eu", "Eu", "Eu"], "cartesian_positions_angstrom": [[-1.93, 2.446, -15.775], [-6.213, 5.073, -16.061], [-4.312, 9.489, -15.478], [-0.936, 5.411, -15.561], [1.221, 1.978, -15.192], [-0.478, 8.557, -14.363], [2.221, 5.708, -14.292], [-3.992, 6.508, -14.22], [-2.908, 10.895, -12.87], [-1.182, 3.589, -12.726], [-6.767, 8.14, -12.165], [-4.248, 4.331, -11.784], [-0.601, 0.638, -11.619], [0.664, 7.689, -10.411], [-4.139, 7.31, -10.3], [2.184, 3.415, -9.887], [-4.113, 10.861, -9.866], [-0.146, 4.727, -9.83], [-0.464, 2.1, -9.527], [-5.646, 4.281, -9.408], [-1.977, 8.063, -7.955], [-6.55, 7.806, -7.751], [-4.485, 5.938, -7.747], [-0.106, 6.179, -7.571], [-4.288, 12.248, -7.604], [2.199, 7.606, -7.534], [-4.358, 4.62, -5.448], [-2.179, 9.228, -5.448], [-4.358, 10.772, -5.448], [2.179, 3.076, -5.448], [0.0, 4.62, -5.448], [-2.179, 3.076, -5.448], [-4.358, 6.152, -3.269], [-2.179, 7.684, -3.269], [4.358, 6.152, -3.269], [-6.537, 7.684, -3.269], [0.0, 6.152, -3.269], [2.179, 7.684, -3.269], [-4.358, 4.62, -1.09], [-2.179, 9.228, -1.09], [-4.358, 10.772, -1.09], [2.179, 3.076, -1.09], [0.0, 4.62, -1.09], [-2.179, 3.076, -1.09], [-4.358, 6.152, 1.09], [-2.179, 7.684, 1.09], [4.358, 6.152, 1.09], [-6.537, 7.684, 1.09], [0.0, 6.152, 1.09], [2.179, 7.684, 1.09], [-4.358, 4.62, 3.269], [-2.179, 9.228, 3.269], [-4.358, 10.772, 3.269], [2.179, 3.076, 3.269], [0.0, 4.62, 3.269], [-2.179, 3.076, 3.269], [-4.358, 6.152, 5.448], [-2.179, 7.684, 5.448], [4.358, 6.152, 5.448], [-6.537, 7.684, 5.448], [0.0, 6.152, 5.448], [2.179, 7.684, 5.448], [-2.151, 3.269, 7.413], [-4.39, 4.671, 7.644], [0.12, 4.647, 7.632], [-2.152, 9.176, 7.734], [-4.393, 10.712, 7.744], [-6.537, 9.054, 7.764], [-2.134, 1.972, 9.648], [0.301, 6.236, 9.806], [-0.222, 0.173, 9.844], [-2.103, 7.528, 9.952], [-4.355, 5.87, 10.052], [-6.598, 7.602, 10.075], [-4.451, 9.584, 11.422], [2.093, 5.884, 11.684], [-0.539, 3.782, 11.893], [-4.154, 4.527, 12.246], [-1.397, 8.033, 12.578], [1.258, 8.084, 13.243], [-2.113, 10.415, 13.586], [-2.434, 5.91, 13.787], [2.174, 3.56, 14.137], [0.294, 0.681, 14.526], [0.274, 5.838, 15.569], [-3.815, 8.346, 15.537], [-4.04, 3.961, 15.898], [-7.039, 9.085, 16.846], [-6.355, 6.284, 17.144], [-1.041, 2.48, 17.098], [-1.262, 7.796, 17.711], [1.183, 1.767, 19.796], [3.406, 5.351, 18.337], [-0.359, 5.001, 19.293], [-3.894, 6.894, 19.241], [-3.021, 2.308, 19.568], [-2.026, 10.283, 19.688], [-0.108, 3.117, 22.84], [2.234, 6.14, 22.372], [-1.246, 7.898, 22.689], [-4.77, 8.942, 22.217], [-3.378, 4.871, 22.365], [-6.884, 5.932, 23.232], [-0.339, 5.372, 25.513], [-3.346, 2.624, 25.667], [-2.309, 9.888, 26.312], [2.931, 3.325, 25.638], [-3.768, 6.348, 26.059], [-0.279, 1.211, 26.003]]}}], "notes_on_the_results": {"notes": ["in cell 1 the two interfaces together are rich in the semiconductor's anions, as the search could choose among a face's endings and add atoms; a real contact with fewer to draw on could have another barrier", "in cell 1 none of the contact's atoms is clear of the semiconductor's, so the Fermi level is the reacted layer's, which needn't be a metal", "a thin film of so reactive a metal may not keep the strain whose energy is taken out of the interface energy, and that strain energy is worth about 0.01 J/m², or under 1% of the interface energy", "in cell 3 part of the thin contact has sheared or left its crystal's sites, and the interface energy includes what that gained", "at electron barriers under 0.15 eV the Fermi level is inside r²SCAN's own conduction band, whose electrons may hold the barrier up", "in all of its cells the two crystals have mixed, so the interface isn't abrupt: the barrier there is that of the mixed layer found, and not of the contact's own crystal and face, and the interface energy includes the heat of that reaction, as far as this thin cell and short search let it go", "the search could add or remove atoms at the chemical potentials given, as if from a reservoir, and the interface energy includes what that gained; had the two crystals been their only source, with pure elements left over or the alloy's proportions shifted, the same cells would give −2.41 J/m², or less if those elements reacted in turn", "the learned potential has this contact's own cell up to 8% from r²SCAN's, so its choice of cells is less sure", "the learned potential has no spin; in r²SCAN the moments were started parallel, and some may have turned over; no other start was tried, though another order may lie lower, and the real crystal may be antiferromagnetic or nonmagnetic"]}, "run_times": ["structure search with the learned potential PET-MAD, 3 runs (73 to 109 atoms): 434 to 758 s each on 16 vCPUs (AMD EPYC).", "r²SCAN relaxation in our DFT code, 3 runs (73 to 109 atoms): 687 to 1,815 s each on 16 vCPUs (AMD EPYC).", "r²SCAN single point in our DFT code (103 atoms): 2,624 s on 16 vCPUs (AMD EPYC).", "r²SCAN single point in our DFT code (73 atoms): 822 s on 16 vCPUs (AMD EPYC).", "r²SCAN single point in our DFT code (109 atoms): 498 s on 60 vCPUs (Intel Xeon).", "r²SCAN relaxation of the bulk contact, strained and unstrained, in our DFT code, 3 runs (1 atoms): 23 to 44 s each on 4 vCPUs (AMD EPYC)."]}